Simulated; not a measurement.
{"formula": "VO2F", "space_group": "Pnma", "property": "phonon spectrum", "method": {"name": "harmonic phonons by finite displacements in r²SCAN+rVV10", "program": "The DFT code for the forces and phonopy 4.13 for the dynamical matrices, with our own scripts for the force constants, their interpolation and the sums", "known_error": "In our tests of r²SCAN on insulators without moments, the highest optical frequency at Γ, without any longitudinal shift, was typically 1.3% from the measured one (91 crystals) and the entropy at 298 K 1.2% (62), with nine in ten within about 6 and 4%, but one soft polar mode was 30% too low. Those tests had phonopy's usual interpolation, and not this one, which hasn't been tested against measurement. It's least sure for the softest sound waves, which it can make too stiff or too soft, and so for the displacements, above all in layers, chains or molecules."}, "notes": ["The force constants are from frozen waves at 8 distinct wavevectors, on a superlattice that is at least 7 Å across. One further wave was calculated apart, and the interpolation doesn't use it.", "The LO–TO splitting is from Born charges and ε∞ found by perturbation theory with r²SCAN.", "The optical frequencies at Γ are without the shift of the longitudinal modes.", "The sums over the modes are given whether or not the crystal survives to each temperature, and leave out anharmonicity and thermal expansion.", "An instability between the calculated wavevectors could be missed, as could a weak one to a uniform strain.", "The Debye temperature is that of a Debye spectrum with the same mean frequency, and can lie far from the usual one, which rests on the sound waves.", "Wavevectors q are in the reciprocal axes of the conventional cell.", "The remaining notes are on the crystal's structure and ground state.", "In our tests on thirteen oxides of pentavalent V, the gap in r²SCAN was from 13% narrower than the measured one to 30% wider, and more often wider."], "caution": "Some of these results are doubtful; see the notes after them.", "values": {"has_imaginary_modes": false, "highest_frequency_cm-1": 1116, "optical_frequencies_at_gamma_cm-1": [54, 57, 66, 103, 128, 141, 147, 149, 158, 170, 185, 196, 199, 204, 208, 219, 229, 287, 289, 298, 298, 306, 319, 325, 328, 378, 387, 396, 397, 488, 489, 518, 519, 548, 588, 701, 701, 709, 771, 792, 792, 1030, 1034, 1047, 1052], "highest_longitudinal_frequency_at_gamma_cm-1": 1115, "frequencies_at_zone_boundary_cm-1": {"q = (1/2, 0, 0)": [34, 34, 39, 39, 44, 44, 118, 118, 144, 144, 153, 153, 180, 180, 193, 193, 211, 211, 222, 222, 288, 288, 298, 298, 312, 312, 327, 327, 383, 383, 398, 398, 489, 489, 519, 519, 590, 590, 701, 701, 777, 777, 805, 805, 1032, 1032, 1050, 1050], "q = (1/2, 0, 1/2)": [94, 94, 97, 97, 104, 104, 106, 106, 146, 146, 147, 147, 169, 169, 170, 170, 178, 178, 235, 235, 287, 287, 292, 292, 308, 308, 309, 309, 382, 382, 388, 388, 485, 485, 516, 516, 566, 566, 696, 696, 735, 735, 750, 750, 1102, 1102, 1108, 1108], "q = (0, 1/2, 1/2)": [95, 95, 99, 99, 117, 117, 117, 117, 146, 146, 147, 147, 177, 177, 181, 181, 225, 225, 226, 226, 332, 332, 339, 339, 378, 378, 380, 380, 423, 423, 425, 425, 463, 463, 467, 467, 718, 718, 720, 720, 781, 781, 781, 781, 1084, 1084, 1084, 1084], "q = (0, 0, 1/2)": [95, 95, 97, 97, 103, 103, 105, 105, 146, 146, 148, 148, 168, 168, 169, 169, 179, 179, 235, 235, 287, 287, 292, 292, 308, 308, 310, 310, 381, 381, 388, 388, 485, 485, 516, 516, 567, 567, 696, 696, 734, 734, 751, 751, 1101, 1101, 1109, 1109], "q = (1/2, 1/2, 1/2)": [98, 98, 98, 98, 116, 116, 116, 116, 147, 147, 147, 147, 179, 179, 179, 179, 225, 225, 225, 225, 335, 335, 335, 335, 379, 379, 379, 379, 424, 424, 424, 424, 465, 465, 465, 465, 719, 719, 719, 719, 781, 781, 781, 781, 1084, 1084, 1084, 1084], "q = (0, 1/2, 0)": [117, 117, 131, 131, 149, 149, 150, 150, 162, 162, 163, 163, 196, 196, 204, 204, 256, 256, 256, 256, 336, 336, 336, 336, 345, 345, 348, 348, 420, 420, 421, 421, 475, 475, 482, 482, 723, 723, 730, 730, 803, 803, 805, 805, 1035, 1035, 1035, 1035], "q = (1/2, 1/2, 0)": [124, 124, 124, 124, 150, 150, 150, 150, 162, 162, 162, 162, 201, 201, 201, 201, 256, 256, 256, 256, 336, 336, 336, 336, 346, 346, 346, 346, 421, 421, 421, 421, 478, 478, 478, 478, 727, 727, 727, 727, 804, 804, 804, 804, 1036, 1036, 1036, 1036]}, "dispersion_cm-1": {"(ζ, 0, 0)": {"ζ = 0": [0, 0, 0, 54, 57, 66, 103, 128, 141, 147, 149, 158, 170, 185, 195, 199, 204, 208, 219, 229, 287, 289, 298, 298, 306, 319, 325, 328, 378, 387, 396, 399, 488, 489, 518, 519, 588, 591, 701, 701, 771, 792, 792, 810, 1030, 1034, 1047, 1052], "ζ = 1/4*": [18, 21, 23, 48, 52, 60, 108, 126, 142, 146, 150, 156, 172, 188, 189, 197, 207, 212, 218, 227, 287, 289, 298, 298, 308, 317, 326, 328, 380, 386, 397, 399, 488, 489, 518, 519, 589, 591, 701, 701, 772, 784, 799, 808, 1031, 1034, 1048, 1051], "ζ = 1/2": [34, 34, 39, 39, 44, 44, 118, 118, 144, 144, 153, 153, 180, 180, 193, 193, 211, 211, 222, 222, 288, 288, 298, 298, 312, 312, 327, 327, 383, 383, 398, 398, 489, 489, 519, 519, 590, 590, 701, 701, 777, 777, 805, 805, 1032, 1032, 1050, 1050]}, "(0, ζ, 0)": {"ζ = 0": [0, 0, 0, 54, 57, 66, 103, 128, 141, 147, 158, 170, 178, 185, 195, 199, 204, 208, 219, 229, 289, 298, 298, 304, 306, 319, 325, 328, 378, 387, 396, 397, 489, 518, 519, 548, 588, 701, 701, 709, 771, 792, 792, 844, 1030, 1034, 1047, 1052], "ζ = 1/4*": [73, 84, 95, 109, 122, 125, 138, 150, 154, 163, 171, 176, 180, 205, 211, 221, 236, 236, 236, 246, 309, 319, 327, 328, 335, 338, 349, 351, 392, 394, 395, 396, 469, 469, 476, 492, 672, 707, 746, 748, 776, 799, 825, 843, 1030, 1033, 1043, 1046], "ζ = 1/2": [117, 117, 131, 131, 149, 149, 150, 150, 162, 162, 163, 163, 196, 196, 204, 204, 256, 256, 256, 256, 336, 336, 336, 336, 345, 345, 348, 348, 420, 420, 421, 421, 475, 475, 482, 482, 723, 723, 730, 730, 803, 803, 805, 805, 1035, 1035, 1035, 1035]}, "(0, 0, ζ)": {"ζ = 0": [0, 0, 0, 54, 57, 66, 103, 128, 141, 147, 149, 158, 172, 185, 195, 199, 204, 208, 219, 229, 287, 289, 298, 298, 308, 319, 325, 328, 378, 387, 397, 406, 488, 489, 518, 519, 548, 601, 701, 701, 709, 771, 792, 795, 1034, 1047, 1052, 1115], "ζ = 1/4*": [49, 61, 64, 71, 72, 82, 114, 115, 146, 148, 151, 156, 163, 176, 180, 185, 194, 204, 225, 228, 286, 288, 295, 295, 305, 308, 323, 329, 379, 380, 391, 396, 486, 487, 516, 517, 555, 584, 699, 699, 716, 757, 758, 769, 1076, 1080, 1082, 1116], "ζ = 1/2": [95, 95, 97, 97, 103, 103, 105, 105, 146, 146, 148, 148, 168, 168, 169, 169, 179, 179, 235, 235, 287, 287, 292, 292, 308, 308, 310, 310, 381, 381, 388, 388, 485, 485, 516, 516, 567, 567, 696, 696, 734, 734, 751, 751, 1101, 1101, 1109, 1109]}}, "density_of_states": {"bin_width_cm-1": 100, "percent_of_modes": [7, 26, 11, 19, 10, 3, 2, 13, 1, 0, 8, 1]}, "mean_frequency_cm-1": 405, "mean_frequency_by_element_cm-1": {"V": 372, "O": 466, "F": 318}, "debye_temperature_of_the_mean_frequency_K": 778, "widest_gap_cm-1": 183, "branch_groups": [{"branches": 20, "range_cm-1": [0, 256], "kinetic_energy_percent": {"F": 39, "O": 32, "V": 29}}, {"branches": 12, "range_cm-1": [286, 425], "kinetic_energy_percent": {"O": 66, "V": 23, "F": 11}}, {"branches": 12, "range_cm-1": [450, 847], "kinetic_energy_percent": {"O": 55, "F": 24, "V": 20}}, {"branches": 4, "range_cm-1": [1030, 1116], "kinetic_energy_percent": {"O": 75, "V": 25}}], "zero_point_energy_meV_per_atom": 75.4, "vibrational_free_energy_meV_per_atom": {"50 K": 75, "100 K": 74, "200 K": 64, "298 K": 48, "600 K": -37, "1000 K": -203}, "vibrational_entropy_J_per_K_mol_atoms": {"50 K": 1.3, "100 K": 5.0, "200 K": 12.8, "298 K": 19.3, "600 K": 33.6, "1000 K": 45.5}, "isochoric_heat_capacity_J_per_K_mol_atoms": {"50 K": 3.0, "100 K": 8.1, "200 K": 14.5, "298 K": 18.1, "600 K": 22.5, "1000 K": 23.9}, "isochoric_specific_heat_at_298_K_J_per_g_K": 0.709, "mean_on_site_force_constant_N_per_m": {"V": 671, "O": 287, "F": 180}, "rms_displacement_along_one_axis_at_298_K_Å": {"V": 0.084, "O": 0.104, "F": 0.121}, "rms_displacement_along_one_axis_at_0_K_Å": {"V": 0.041, "O": 0.061, "F": 0.067}, "rms_displacement_by_axis_at_298_K_Å": {"V": {"a": 0.085, "b": 0.067, "c": 0.098}, "O": {"a": 0.108, "b": 0.092, "c": 0.11}, "F": {"a": 0.096, "b": 0.131, "c": 0.133}}}, "structure": {"cell": {"a": 12.562, "b": 3.554, "c": 4.208}, "sites": [["V", "4c", 0.0924, 0.25, 0.1109], ["O", "4c", 0.0927, 0.25, 0.484], ["O", "4c", 0.4373, 0.25, 0.5027], ["F", "4c", 0.2253, 0.25, 0.0048]], "relaxed_in": "r²SCAN+rVV10", "starting_structure": "a calculated one from the Materials Project"}, "ground_state": {"method": "r²SCAN+rVV10", "program": "dft", "energy_above_hull_meV_per_atom": 8, "magnetic_order": "none"}, "notes_on_the_results": {"notes": ["For the interpolation, each force constant, apart from the dipoles' part, which is summed by Ewald's method, is shared among its pair's periodic images, with weights that fall as the seventh power of their distance, and the shares are then adjusted to meet Born and Huang's conditions of rotational invariance and zero stress. That leaves the modes at the superlattice's own wavevectors as they were calculated.", "Calculated apart, the lowest mode is 30 cm⁻¹ at q = (3/8, 0, 1/8), where the interpolation gives 26.", "The zone's boundary is listed only where a wave doubles the cell. The softest mode there has 51% of its kinetic energy on V, 33% on O and 16% on F, and moves the atoms mostly along c.", "The displacements are rough, since they rest on long waves that slide layers, chains or molecules past one another.", "The dispersion's lines are in the reciprocal axes of the conventional cell, and run from Γ up to the wave that doubles the primitive cell. A point with * is interpolated, which is least sure for the lowest branches, and can make a real mode imaginary, or an imaginary one real. At ζ = 0 the longitudinal modes have their shift for that direction. On a superlattice under 10 Å across, a low mode with * can be off by half or more, as one was in our test of HfVGe.", "The remaining notes are on the crystal's structure and ground state.", "Another structure of this formula, one from the Materials Project in space group Cc, lies 8 meV per atom below the crystal."]}, "run_times": {"this_property": ["r²SCAN+rVV10 single point, 2 runs (16 atoms, 96 k-points): 15 to 19 s each on 4 vCPUs (AMD EPYC).", "r²SCAN+rVV10 single point, 80 runs: from 8 s (16 atoms, 96 k-points) to 3.2 min (128 atoms, 12 k-points) on 16 vCPUs, summing to 38 min.", "r²SCAN DFPT permittivity and Born charges with their ground state (16 atoms, 100 k-points, further k-points of its own for the field's response): 22 s on 16 vCPUs (Intel Xeon).", "phonopy, phonon spectrum and thermal properties from given force constants (16 atoms): 6 s on 4 vCPUs (Intel Xeon).", "phonopy, phonon spectrum and thermal properties from given force constants (16 atoms): 28 s on 1 vCPU (Intel Xeon).", "phonopy, phonon density of states from given force constants (16 atoms): 8 s on 1 vCPU (Intel Xeon).", "phonopy, phonon dispersion from given force constants (16 atoms): 1 s on 1 vCPU (Intel Xeon).", "Together these used 10 vCPU-hours."]}}